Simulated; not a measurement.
{"film": "amorphous Ga–Zn oxide (Ga:Zn = 1:5)", "defect": "an oxygen vacancy", "method": "Plane-wave PAW DFT in VASP 6.6.1, with the potentials In_d, Ga_d_GW, Zn, O and H, at 450 eV, in a periodic amorphous cell of about 72 metal atoms, made self-consistent at the one k-point (¼, ¼, ¼). Each run begins with a rough one in PBEsol, which in a charged cell gives a BRMIX warning, as it starts from neutral atoms. Every run is a single point at a structure that r²SCAN relaxed in our DFT code, in a cell that a learned potential had quenched. A defect's structure is a minimum from a search about one site. It needn't be the lowest there, nor its charge the stable one. The cell has one defect for about 100 O, and a uniform background cancels any charge. Its O are matched to the perfect film's by the least movement, which also names any vacant site, and a distance from the defect is from the nearest of that site and its H. The O K edge is the absorption of X-rays by one O's 1s electron, in the dipole approximation, as the mean of three polarisations. The cell is made self-consistent, without spin, with a whole 1s electron or half of one taken from that O and from the cell, in the meta-GGA r²SCAN or LAK. With that density held, the empty levels are found at four special k-points. A line's energy is its level, plus the cost in total energy of the whole hole in the same functional, plus one constant for each method, which puts crystalline ZnO's highest peak at 537.6 eV, the median of seven published spectra, which span 1.1 eV. Lines are Gaussians, 1 eV wide at half height, and there are no vibrations or excitations of a second electron. Everything is for 528 to 548 eV. The edge is where the cross-section first reaches 0.25 Mb, the mean energy is weighted by it, and a peak is a maximum that stands out by 3% of the highest. An initial-state shift is the depth of r²SCAN's 1s level with no hole, less the mean in the perfect cell. For that, the levels of the half of the atoms that lie furthest from the defect are aligned with the perfect cell's. The O is the hydroxyl's, or at a vacancy the one within 4 Å whose level the vacancy changes most, up or down. It's compared with the O at the same site of the perfect film. A film's spectrum would be the mean over all its O. In, Ga and Zn count as bonded to O within 2.65, 2.35 and 2.5 Å, and to H within 2.45, 2.2 and 2.25, and H to O within 1.3.", "film's_making": "The film is modelled by 7 cubic, periodic and stoichiometric cells of 150 atoms, with no surface and no hydrogen of their own. A learned potential cooled each from a melt, at 30 K/ps from 1,900 to 700 K, at no pressure. Most compositions were cooled more slowly, but those like this one then tend to crystallise. 1 more of this film's cells was dropped for beginning to crystallise. r²SCAN relaxed the cells to zero pressure, though a cube keeps a shear stress of about 1 GPa, and aged them: it put a vacancy (neutral, and +2) or a proton at each O, or a hydride beside each metal atom, relaxed, undid that and relaxed again, and kept any form that was over 0.04 eV lower with no O–O or metal–metal bond. A wider search can still find lower ones. A sputtered or ALD film isn't made so, and its structure may differ.", "known_errors": "At three sites in r²SCAN with a whole hole, a 3×3×3 mesh in place of the four k-points changed the cross-section by 1% on average, and moved the edge and peaks by at most 0.1 eV, though a faint peak can come or go. No larger cell was tried, and no second code has repeated a spectrum.", "lab_check": "Six measured peaks of crystalline β-Ga₂O₃, In₂O₃ and Mg(OH)₂ were compared with our nearest ones. On the scale that we had fixed beforehand, from the highest peaks of ZnO and MgO, r²SCAN's with a whole hole were 1.0 eV off on average, or 30% of the peaks' spacing, which misses our bar of 15%. That matched different peaks of MgO, so after seeing the spectra we set the scale here on ZnO alone. On it the miss is 0.5 eV (15%) with a whole hole in either functional, which is no fresh test. Half a hole does as well on the oxides, but gives no separate first peak in the hydroxide. The heights weren't checked, and we found no measured spectrum of a film like these or of a defect.", "series": "O K edges: oxygen vacancies in amorphous Ga–Zn oxide (Ga:Zn = 1:5)", "cell": {"name": "cell 4, site 130", "atoms_with_no_defect": "Ga12 Zn60 O78", "side_Å": 12.46, "film's_density_g/cm³": 5.27}, "charge": "0", "metals_about_the_vacant_site_in_the_perfect_film": "GaZn3", "atoms_within_4_Å_of_the_defect_or_described_below,_by_their_numbers_in_this_cell,_xyz_in_Å": "the vacant site: 0.00 0.00 0.00; Zn 18: -0.19 -0.26 -1.55; Ga 6: -0.95 -1.18 0.55; O 81: 0.59 -1.68 1.53; Zn 52: 2.19 -0.82 0.35; Zn 70: -0.38 2.34 0.58; O 106: 2.58 0.40 -1.11; O 100: 0.45 1.13 -2.74; O 131: -0.26 -1.91 -2.48; O 114: -2.19 -1.08 1.98; Ga 8: 1.77 1.97 -1.71; O 109: 1.23 2.92 -0.24; O 134: -2.22 2.30 -0.01; O 82: -0.43 1.97 2.48; O 119: -1.87 -2.79 0.10; O 74: 2.75 -0.32 2.14; O 87: 2.19 -2.76 -0.43; Ga 11: 1.59 -1.43 3.13; Zn 17: -3.66 -0.06 1.40; Zn 56: 1.04 -3.23 -2.04; Zn 54: 1.44 -3.53 1.15", "O": "atom 74", "is": "the most changed O within 4 Å", "neighbours_(and_how_many_O_each_metal_has)": "Zn at 1.89 Å (4 O), Ga at 1.90 Å (5 O), Zn at 1.94 Å (4 O)", "from_the_defect_Å": 3.5, "in_the_perfect_film": "Ga at 1.85 Å (4 O), Zn at 1.93 Å (4 O), Zn at 1.93 Å (4 O)", "moved_from_there_Å": 0.12, "initial-state_shift_in_r²SCAN_eV": -0.51, "of_which_the_change_from_the_perfect_film_eV": -0.43, "absorption_in_the_perfect_film": {"cross-section_in_Mb_at_every_0.5_eV_from_528_eV": {"r²SCAN, whole hole": "0.00 0.00 0.00 0.00 0.00 0.00 0.02 0.08 0.22 0.42 0.58 0.73 0.86 0.96 1.03 0.99 0.86 0.83 0.90 1.00 0.97 0.79 0.57 0.44 0.45 0.44 0.39 0.36 0.35 0.35 0.36 0.34 0.33 0.34 0.35 0.34 0.34 0.36 0.38 0.43 0.46", "r²SCAN, half a hole": "0.00 0.00 0.00 0.00 0.00 0.02 0.06 0.15 0.26 0.38 0.50 0.61 0.70 0.81 0.94 1.03 1.04 1.05 1.05 1.08 1.19 1.09 0.80 0.72 0.69 0.59 0.51 0.46 0.45 0.47 0.44 0.41 0.40 0.41 0.40 0.39 0.39 0.40 0.45 0.48 0.49", "LAK, whole hole": "0.00 0.00 0.00 0.00 0.00 0.00 0.02 0.10 0.25 0.44 0.60 0.76 0.90 0.97 1.00 0.92 0.80 0.79 0.88 0.97 0.92 0.73 0.53 0.42 0.44 0.43 0.38 0.35 0.34 0.34 0.35 0.33 0.32 0.33 0.35 0.34 0.34 0.36 0.38 0.41 0.44"}, "peaks_in_eV_(and_Mb)": {"r²SCAN, whole hole": "535.1 (1.03), 537.7 (1.01)", "r²SCAN, half a hole": "538.1 (1.20)", "LAK, whole hole": "534.9 (1.00), 537.6 (0.98)"}, "edge_eV": {"r²SCAN, whole hole": 532.07, "r²SCAN, half a hole": 531.94, "LAK, whole hole": 532.0}, "mean_energy_eV": {"r²SCAN, whole hole": 538.58, "r²SCAN, half a hole": 538.88, "LAK, whole hole": 538.51}}, "absorption_with_the_defect": {"cross-section_in_Mb_at_every_0.5_eV_from_528_eV": {"r²SCAN, whole hole": "0.00 0.00 0.00 0.00 0.00 0.01 0.06 0.17 0.34 0.51 0.62 0.71 0.79 0.87 0.87 0.77 0.70 0.67 0.68 0.68 0.77 0.86 0.72 0.67 0.68 0.62 0.52 0.43 0.42 0.46 0.45 0.41 0.37 0.38 0.38 0.37 0.40 0.42 0.41 0.42 0.39", "r²SCAN, half a hole": "0.00 0.00 0.00 0.00 0.02 0.05 0.12 0.23 0.36 0.48 0.57 0.65 0.75 0.83 0.84 0.85 0.86 0.88 0.79 0.69 0.79 0.86 0.87 0.92 0.92 0.83 0.66 0.56 0.58 0.60 0.55 0.49 0.47 0.46 0.44 0.46 0.48 0.48 0.48 0.44 0.40", "LAK, whole hole": "0.00 0.00 0.00 0.00 0.00 0.02 0.08 0.20 0.38 0.51 0.64 0.74 0.80 0.85 0.82 0.72 0.67 0.65 0.64 0.63 0.74 0.79 0.68 0.66 0.66 0.60 0.50 0.42 0.41 0.45 0.43 0.39 0.37 0.38 0.37 0.38 0.41 0.41 0.39 0.40 0.37"}, "peaks_in_eV_(and_Mb)": {"r²SCAN, whole hole": "534.7 (0.89), 538.4 (0.86), 542.6 (0.46), 547.4 (0.42)", "r²SCAN, half a hole": "536.4 (0.88), 539.7 (0.92), 542.4 (0.60), 546.8 (0.48)", "LAK, whole hole": "534.6 (0.86), 538.3 (0.80), 542.6 (0.45), 546.2 (0.42)"}, "edge_eV": {"r²SCAN, whole hole": 531.75, "r²SCAN, half a hole": 531.56, "LAK, whole hole": 531.63}, "mean_energy_eV": {"r²SCAN, whole hole": 538.86, "r²SCAN, half a hole": 539.11, "LAK, whole hole": 538.8}}, "change_from_the_perfect_film_eV": {"edge": {"r²SCAN, whole hole": -0.32, "r²SCAN, half a hole": -0.38, "LAK, whole hole": -0.36}, "mean energy": {"r²SCAN, whole hole": 0.29, "r²SCAN, half a hole": 0.23, "LAK, whole hole": 0.29}}, "run_times": ["r²SCAN ground state, with core levels and field gradients, in VASP, 2 runs (149 to 150 atoms): 427 to 489 s each on 16 vCPUs (AMD EPYC, Intel Xeon).", "r²SCAN single point with a core hole, and its absorption at that density, in VASP, 2 runs (149 to 150 atoms): 1,359 to 1,454 s each on 16 vCPUs (AMD EPYC, Intel Xeon).", "r²SCAN single point with half a core hole, and its absorption at that density, in VASP, 2 runs (149 to 150 atoms): 1,706 to 1,848 s each on 16 vCPUs (AMD EPYC).", "LAK single point with a core hole, and its absorption at that density, in VASP, 2 runs (149 to 150 atoms): 1,279 to 1,415 s each on 16 vCPUs (AMD EPYC, Intel Xeon).", "LAK ground state, with core levels and field gradients, in VASP, 2 runs (149 to 150 atoms): 505 to 1,594 s each on 16 vCPUs (Intel Xeon)."]}